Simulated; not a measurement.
{"property": "capture of carriers at a defect's level", "host": "β-Ga₂O₃", "formula": "Ga2O3", "space_group": "C2/m", "defect": "Fe on a site of Ga next to Zr on a site of Ga", "symbol": "Fe_Ga–Zr_Ga", "level": "(+1/0)", "lies_on": "site 2 of Ga's 2 kinds (6 O at a mean 2.00 Å in the crystal) and site 2 of Ga's 2 kinds (6 O at a mean 2.00 Å in the crystal)", "series": ["Capture at the levels of Fe_Ga–Zr_Ga in β-Ga₂O₃", "Capture at the (+1/0) level of Fe_Ga in β-Ga₂O₃, alone and with a neighbouring defect", "Capture at the (+1/0) level of Zr_Ga in β-Ga₂O₃, alone and with a neighbouring defect"], "method": "Every value is calculated by DFT, and not measured, in our plane-wave PAW DFT code. Each is under its method's name: the screened hybrid HSE06; DD-r²SCAN, which is r²SCAN with a share of 1/ε∞ = 0.265 of unscreened exact exchange; the middle-range hybrid HISS; or plain r²SCAN, whose gap is too narrow. The cell has 170 sites, on r²SCAN's lattice, with one mean-value k-point and smooth cutoffs centred on 510 eV (HSE06 and HISS) and 540 eV (DD-r²SCAN and r²SCAN). Each charge's start came from a search of many sites, shapes and spins in r²SCAN and HSE06, on an earlier build. HSE06 relaxed those starts. To find two states that a downhill path joins, one charge's structure is then given the other charge and relaxed. Each method relaxed both states at those spins, and followed each along the line through the minima, with closed shells kept unpolarised. Lower electronic states were searched for at both minima's structures, and not at the other points. The points take a looser SCF tolerance than the default, which moved a test's energy by under 0.2 meV. Where the carrier leaves its orbital on the defect, the difference of the two curves is extended as a straight line. Levels have Kumagai and Oba's correction (Phys. Rev. B 89, 195205), and count from that method's own band edges. The ions beyond the cell are added, as a second vibration that a point charge displaces, to the relaxation energies, Huang–Rhys factors, light, barriers and cross-sections. Cross-sections follow Alkauskas, Yan and Van de Walle (Phys. Rev. B 90, 075202), on each method's anharmonic curves. All take HSE06's electron–phonon coupling with the bands within 26 meV of the edge, uncorrected for the cell's charge, and a point charge's Sommerfeld factor at HSE06's harmonic mean mass. That analysis is by our own code. There is no spin–orbit coupling, dispersion term, vibrational entropy or narrowing of the gap by vibrations.", "lab_check": {"result": "This kind missed most of the marks that were set before it was compared with measurements. Only its levels passed. The figures are HSE06's, mostly for Si, Ge and GaN, and no gate oxide or silicon nitride was checked.", "levels": "Passed in HSE06 and DD-r²SCAN, and missed in the other two. 55 of 57 were found, and missed by 0.13 eV on average (10% of the gap), and by up to 0.67. DD-r²SCAN's missed by 0.13, HISS's by 0.18 and r²SCAN's by 0.28. Differences within a host missed by 0.14 eV, which is 90% of their mean size, though those over 0.2 eV had the right sign in 93% of pairs. The only three in oxides (Ga₂O₃ and ZnO) were all about 0.4 eV too shallow (34 to 71% of their depth). HSE06's gaps of GaN and AlN are 8% too narrow, and the other hybrids' 5 to 16% too wide. Oxides' gaps may be further off.", "relaxation_energies": "Missed. 20 were too large by 0.17 eV on average (53% of the measured mean), as an offset and not a factor, and the other hybrids' were larger still. In GaN about 0.07 eV of that comes from how the measured ones are defined. Changes within a host were good to 28%, and those over 0.1 eV had the right sign in 96% of pairs. Ten phonon energies were 37% too low, largely as they leave out the ions beyond the cell.", "light": "Missed. All 16 energies were too low, by 0.45 eV on average (17%; DD-r²SCAN's missed by 12% and HISS's by 11%) and by up to 1.3 in ZnO, though changes over 0.2 eV within a host all had the right sign. Ten widths in GaN were within 11% on average, but their order was unreliable.", "cross_sections": "Missed badly. 30 of 44 got a value. The 16 that release under three times their relaxation energy were off by a median factor of 10, and by up to 10⁵. The other 14 were off by a median factor of about 6,000, and by up to 10¹⁰ or more, nearly all too low, as were all 7 at attractive centres.", "barriers": "Missed. The cross-sections' own had a value for only 11, which missed by 0.02 eV on average, or as much as their size. Of the 16 classical barriers on the curves, 8 were under 0.1 eV, and the rest were 0.12 to 2.3 eV. So a high barrier or a small cross-section here doesn't show that the real capture is slow."}, "known_error": "A random sample, of 69 levels of 25 defects, was repeated in HSE06 in a cell about twice as large, at one k-point. In gaps over 2 eV the levels moved by 0.3% of the gap on average, the relaxation energies by 1.5% of their mean and the barriers by 5% of theirs. In narrower gaps those were 1.3%, 7% and 27%, the last mostly in a few cases. Cross-sections typically moved under twofold, but at worst by over 10⁵ (in Ge). By the later, fuller set of those repeats, about one in nine distances between the minima, and one in seven Huang–Rhys factors, moved by 10% or more. Searching 26 crossings in all coordinates changed their barriers by about 20% of their mean, and lowered 5 by over 0.1 eV. In a small cell, VASP's HSE06 repeated 172 sums of the two relaxation energies to 0.3% of their mean in the wider gaps, and to 0.5% in the narrower. In one more it ended in another electronic state, and was 55% higher. A barrier that rests on an extended curve is rough. Searching 61 defects again, with three times the random moves, found a lower state at 7 of their 183 stable charges (4%).", "definitions": "Q is the mass-weighted distance along the straight line from the higher charge's minimum (x = 0) to the lower's (x = 1). A charge's relaxation energy is its energy at the other's structure above its own minimum. Its phonon energy is from the cell's curvature along Q about that minimum, and its Huang–Rhys factor counts the phonons in its relaxation. A barrier on the curves is the least classical energy at which the two states meet, with the carrier at its band's edge. Tunnelling or a crossing off the line can make a real activation energy far lower, and a repulsive centre's field adds to it. Marcus's is (released − λ)²/4λ, for the mean relaxation energy λ, where the two are within twofold. A capture is inverted if it releases more than the final charge's relaxation energy. Light's energies are vertical ones, between the level and that band's edge. They're given where they lie in the gap and both charges keep the carrier on the defect, and don't show that it glows. A width is at half height, for a Gaussian. It takes one vibration along the line for all those in the cell, and so is narrower than they would give wherever soft and stiff ones both take part. A cross-section is for direct capture by many phonons alone, into one final structure, and is the coefficient over √(3kT/m), with the density-of-states mass. It leaves out capture through excited or hydrogen-like states, other vibrations, Auger capture and light, so a real one can be far larger. The carrier is taken to be in its band, though many oxides trap holes by themselves. A host's atom between the sites, with an empty site beside it, has sometimes just swung aside by about 1 Å, with its bonds whole. A small v is a vacancy.", "notes_with_values_in_HSE06_unless_they_name_another_method": ["In this host HSE06 traps a hole with no defect, about 0.24 eV from its band's edge. So a defect binds one only by as much as its level is deeper than that."], "band_gap_eV": {"HSE06": 4.21, "DD-r²SCAN": 5.54, "HISS": 5.39, "r²SCAN": 3.02}, "level_above_valence_band_eV": {"HSE06": 3.18, "DD-r²SCAN": 3.99, "HISS": 3.51, "r²SCAN": 2.56}, "distance_between_the_minima_u½Å": {"HSE06": 1.73, "DD-r²SCAN": 1.7, "HISS": 1.66, "r²SCAN": 1.94}, "longest_move_of_an_atom_Å": {"HSE06": 0.17, "DD-r²SCAN": 0.17, "HISS": 0.17, "r²SCAN": 0.17}, "part_of_each_relaxation_energy_from_ions_beyond_the_cell_eV": 0.3, "states": [{"charge": 1, "net_spin_μB": 5, "structure_in_HSE06": "One Zr lies on a 6-fold site of Ga, with 6 O at 2.01 to 2.17 Å. One Fe lies on a 6-fold site of Ga, with 6 O at 1.92 to 2.18 Å. Those two atoms are 3.13 Å apart.", "relaxation_energy_eV": {"HSE06": 1.04, "DD-r²SCAN": 1.11, "HISS": 1.13, "r²SCAN": 0.96}, "phonon_energy_meV": {"HSE06": 47, "DD-r²SCAN": 51, "HISS": 52, "r²SCAN": 40}, "Huang_Rhys_factor": {"HSE06": 19.0, "DD-r²SCAN": 20.0, "HISS": 20.0, "r²SCAN": 20.0}}, {"charge": 0, "net_spin_μB": 4, "structure_in_HSE06": "One Zr lies on a 6-fold site of Ga, with 6 O at 1.96 to 2.23 Å. One Fe lies on a 6-fold site of Ga, with 6 O at 2.00 to 2.24 Å. Those two atoms are 3.01 Å apart.", "relaxation_is_a_rough_one_from_an_extended_curve_in": "r²SCAN", "relaxation_energy_eV": {"HSE06": 1.0, "DD-r²SCAN": 1.07, "HISS": 1.09, "r²SCAN": 0.82}, "phonon_energy_meV": {"HSE06": 43, "DD-r²SCAN": 46, "HISS": 48, "r²SCAN": 36}, "Huang_Rhys_factor": {"HSE06": 20.0, "DD-r²SCAN": 20.0, "HISS": 20.0, "r²SCAN": 18.0}}], "electron_capture": {"reaction": "Fe_Ga–Zr_Ga(+1) + e⁻ → Fe_Ga–Zr_Ga(0)", "centre": "attractive", "energy_released_eV": {"HSE06": 1.03, "DD-r²SCAN": 1.55, "HISS": 1.88, "r²SCAN": 0.46}, "barrier_rests_on_an_extended_curve_in": "r²SCAN", "barrier_on_the_curves_eV": {"HSE06": 0.0, "DD-r²SCAN": 0.06, "r²SCAN": 0.05}, "Marcus's_barrier_eV": {"HSE06": 0.0, "DD-r²SCAN": 0.05, "HISS": 0.13, "r²SCAN": 0.05}, "emitted_light_eV": {"DD-r²SCAN": 0.49, "HISS": 0.79}, "its_width_at_0_K_eV": {"HISS": 0.59}, "absorbed_light_that_frees_the_carrier_eV": {"HSE06": 2.07, "DD-r²SCAN": 2.66, "HISS": 3.01, "r²SCAN": 1.42}, "doubts_on_the_cross_section": "An attractive centre often captures much faster through its hydrogen-like states.", "direct_multiphonon_cross_section_at_300_K_cm²": {"HSE06": 7.3e-15, "DD-r²SCAN": 1.9e-15, "HISS": 2.6e-16, "r²SCAN": 2e-15}, "its_range_among_the_hybrids_in_decades": 1.4, "in_HSE06": {"coupling_eV_per_u½Å": 0.016, "coupling_taken_at": "Fe_Ga–Zr_Ga(0)", "Sommerfeld_factor_at_300_K": 7.7, "coefficient_at_300_K_cm³_per_s": 1.6e-07, "cross_section_cm²": {"150 K": 1.6e-14, "450 K": 4.4e-15}, "its_activation_energy_near_300_K_eV": -0.03}}, "hole_capture": {"reaction": "Fe_Ga–Zr_Ga(0) + h⁺ → Fe_Ga–Zr_Ga(+1)", "centre": "neutral", "energy_released_eV": {"HSE06": 3.18, "DD-r²SCAN": 3.99, "HISS": 3.51, "r²SCAN": 2.56}, "Marcus's_barrier_eV": {"HSE06": 1.14, "DD-r²SCAN": 1.94, "HISS": 1.3, "r²SCAN": 0.79}, "emitted_light_eV": {"HSE06": 2.14, "DD-r²SCAN": 2.88, "HISS": 2.38, "r²SCAN": 1.6}, "its_width_at_0_K_eV": {"HSE06": 0.56, "DD-r²SCAN": 0.58, "HISS": 0.59, "r²SCAN": 0.52}, "absorbed_light_that_frees_the_carrier_eV": {"HSE06": 4.18, "DD-r²SCAN": 5.05, "HISS": 4.6}, "doubts_on_the_cross_section": "In HSE06 the capture releases over three times its relaxation energy, where one vibration gives far too little, and other routes usually take over.", "direct_multiphonon_cross_section_at_300_K_cm²": {"HSE06": "under 1e-24", "DD-r²SCAN": "under 1e-24", "HISS": "under 1e-24", "r²SCAN": 4.3e-22}, "in_HSE06": {"coupling_eV_per_u½Å": 0.0051, "coupling_taken_at": "Fe_Ga–Zr_Ga(+1)", "Sommerfeld_factor_at_300_K": 1.0}}, "agreement_between_methods": {"the_level_lies": {"in the gap's upper half": "HSE06, DD-r²SCAN, HISS and r²SCAN"}, "the_lower_barrier_on_the_curves_is": {"the electron's": "HSE06, DD-r²SCAN, HISS and r²SCAN"}, "the_electron's_capture_is": {"inverted": "HSE06, DD-r²SCAN and HISS", "not inverted": "r²SCAN"}, "the_hole's_capture_is": {"inverted": "HSE06, DD-r²SCAN, HISS and r²SCAN"}, "range_of_λ_among_the_hybrids_as_percent_of_its_mean": 8}, "atoms_in_HSE06": {"orbital_that_takes_the_carrier": "By Löwdin's projections at x = 0.5 and one k-point, which can make like atoms differ, it has 91% on Fe1 (mostly d), and 0% on the half of the atoms that is furthest from the defect.", "bonds_and_near_distances_that_change_most_Å_from_+1_to_0": ["O3–Fe1 2.008 → 2.136", "O1–Fe1 1.923 → 2.051", "O7–Fe1 2.050 → 2.167", "O9–Fe1 2.175 → 2.242", "Ga1–O7 2.091 → 2.030", "O10–Zr1 2.173 → 2.230"], "columns": "atom | place at x = 0, in Å from the defect's middle | move to x = 1, in Å | moments at x = 0 and 1, in μB | Bader charges likewise", "nearest_atoms": ["Zr1 | 0.00 1.56 -0.03 | 0.00 -0.07 0.01 | 0.01 0.00 | 2.74 2.72", "Fe1 | 0.00 -1.56 0.03 | -0.01 0.06 0.01 | 4.23 3.63 | 1.97 1.48", "O1 | 0.36 -3.05 -1.14 | 0.06 -0.07 -0.02 | 0.16 0.06 | -1.31 -1.34", "O3 | 0.37 -0.03 -1.21 | 0.09 0.11 -0.10 | 0.10 0.04 | -1.33 -1.33", "O4 | 0.35 3.19 -1.19 | -0.01 -0.01 0.01 | 0.00 0.00 | -1.34 -1.35", "O5 | -2.01 1.56 -0.33 | -0.01 -0.01 -0.01 | 0.00 0.00 | -1.35 -1.36", "O6 | 1.92 -1.46 0.73 | 0.03 0.02 0.05 | 0.09 0.06 | -1.34 -1.36", "O7 | -0.14 -3.02 1.46 | 0.01 -0.09 0.03 | 0.09 0.04 | -1.34 -1.35", "O8 | 1.98 1.57 0.72 | 0.01 0.02 0.01 | 0.00 0.00 | -1.37 -1.37", "O9 | -0.14 0.04 1.49 | 0.01 0.09 0.08 | 0.07 0.04 | -1.37 -1.37", "O10 | -0.15 3.12 1.47 | 0.01 0.03 -0.01 | 0.00 0.00 | -1.37 -1.37", "Ga1 | 0.02 -4.56 0.05 | 0.01 0.04 -0.01 | 0.01 0.00 | 2.05 2.05"]}, "curves_in_HSE06": {"columns": "x | Q in u½Å | the cell's energy in eV above its own minimum, of Fe_Ga–Zr_Ga(+1) | of Fe_Ga–Zr_Ga(0). Brackets mark a point that the curve leaves out, as one charge's electrons are changing their state there or before it, and a dash one that wasn't obtained.", "points": ["-1.68 | -2.91 | 2.614 | –", "-1.26 | -2.17 | 1.413 | –", "-0.84 | -1.46 | 0.613 | (2.059)", "-0.42 | -0.73 | 0.150 | 1.451", "0.00 | 0.00 | 0.000 | 0.705", "0.25 | 0.43 | 0.049 | 0.392", "0.50 | 0.86 | 0.194 | 0.172", "0.75 | 1.30 | 0.427 | 0.042", "1.00 | 1.73 | 0.744 | 0.000", "1.45 | 2.51 | 1.515 | 0.134", "1.96 | 3.39 | 2.651 | 0.590", "2.49 | 4.31 | 4.112 | 1.390", "3.06 | 5.30 | 5.945 | 2.589"]}, "host_crystal": {"primitive_cell_Å": ["0.0000 3.0398 0.0000", "-1.3888 0.0000 5.6410", "6.1283 -1.5199 0.0022"], "supercell_matrix": [[-2, -2, -1], [-4, 1, 0], [1, -1, -2]], "nearest_image_Å": 12.6, "means_over_directions_in_r²SCAN": {"optical_permittivity": 3.78, "static_permittivity": 11.0, "mean_longitudinal_optical_phonon_meV": 80}, "masses_of_one_band_and_valley_in_HSE06": {"electron": {"density_of_states": 0.27, "harmonic_mean": 0.27}, "hole": {"density_of_states": 3.7, "harmonic_mean": 3.6}}}, "run_times": ["HSE06 relaxation and search for lower electronic states in our DFT code, 3 runs (170 atoms): 32 to 52 s each on one H100.", "HSE06 in our DFT code: both charges' relaxations, the points of both curves, and the searches for lower electronic states (170 atoms): 345 s on one H100.", "HSE06 relaxation of the perfect supercell, and band edges in the primitive cell, in our DFT code (170 atoms): 19 s on one H200.", "HSE06 electron–phonon couplings with the band edges in our DFT code (170 atoms): 241 s on one H100.", "DD-r²SCAN in our DFT code: both charges' relaxations, the points of both curves, and the searches for lower electronic states (170 atoms): 465 s on one H100.", "DD-r²SCAN relaxation of the perfect supercell, and band edges in the primitive cell, in our DFT code (170 atoms): 17 s on one H200.", "HISS in our DFT code: both charges' relaxations, the points of both curves, and the searches for lower electronic states (170 atoms): 411 s on one H100.", "HISS relaxation of the perfect supercell, and band edges in the primitive cell, in our DFT code (170 atoms): 51 s on one H200.", "r²SCAN in our DFT code: both charges' relaxations, the points of both curves, and the searches for lower electronic states (170 atoms): 1,464 s on 32 vCPUs (Intel Xeon 6975P-C).", "r²SCAN relaxation of the perfect supercell, and band edges in the primitive cell, in our DFT code (170 atoms): 20 s on 32 vCPUs (AMD EPYC)."]}